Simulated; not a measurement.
{"formula": "FeV3O8", "space_group": "Cm", "property": "refractive index and optical absorption", "method": {"name": "r²SCAN+U by independent particles, moved to HSE06's gap, without excitons, local fields, phonons or spin–orbit coupling", "program": "dft", "known_error": "We have no test on magnets, and in our tests on 54 other crystals with direct gaps over 1.2 eV, it missed the refractive index measured below the gap by 3% on average."}, "notes": ["HSE06 can hold up moments and open a false gap in a compound that is really a metal, as many with one d electron or a mixed valence are.", "The onsets share the error of HSE06's gap. In our tests on 44 magnetic insulators of 3d metals, HSE06 missed the measured gap, mostly an edge of absorption, by 0.7 eV on average, and was usually too wide.", "The remaining notes are on the crystal's structure and ground state.", "In our tests on oxides, the gap in r²SCAN with a U missed measured ones by 0.5 eV on average, and was about as often too wide as too narrow.", "r²SCAN+U can choose the wrong magnetic order, or give one to a crystal that really has none."], "caution": "Some of these results are doubtful; see the notes after them.", "structure": {"cell": {"a": 11.943, "b": 3.742, "c": 6.453, "beta": 106.49}, "sites": [["Fe", "2a", 0, 0, 0], ["V", "2a", 0.1088, 0, 0.5807], ["V", "2a", 0.303, 0, 0.0138], ["V", "2a", 0.4109, 0, 0.5895], ["O", "2a", 0.0773, 0, 0.3173], ["O", "2a", 0.1552, 0, 0.9489], ["O", "2a", 0.2607, 0, 0.6668], ["O", "2a", 0.3491, 0, 0.3227], ["O", "2a", 0.4611, 0, 0.9414], ["O", "2a", 0.5773, 0, 0.6117], ["O", "2a", 0.8397, 0, 0.0186], ["O", "2a", 0.9522, 0, 0.6481]], "relaxed_in": "r²SCAN+U (U = 2.5 eV on Fe and 1 eV on V)", "starting_structure": "a calculated one from the Alexandria database"}, "values": {"refractive_index_at_long_wavelengths": 2.46, "electronic_permittivity": 6.04, "refractive_index_at_589_nm": 3.04, "refractive_index_at_589_nm_by_polarisation": {"along c": 2.75, "at 4° from b": 3.07, "nearly perpendicular to the bc plane": 3.29}, "birefringence_at_long_wavelengths": 0.297, "birefringence_at_589_nm": 0.538, "abbe_number": null, "onset_of_direct_absorption_at_1_per_μm_eV": 2.13, "onset_above_band_gap_eV": 0.06, "onset_of_direct_absorption_at_10_per_μm_eV": 2.16, "direct_absorption_at_589_nm_per_μm": 0, "efficiency_of_an_ideal_solar_cell_0.5_μm_thick_by_direct_absorption_percent": 18.9}, "ground_state": {"method": "r²SCAN+U", "program": "dft", "energy_above_hull_meV_per_atom": 25, "magnetic_order": "antiferromagnetic"}, "notes_on_the_results": {"notes": ["Every transition is moved up by 1.24 eV, which makes the least direct gap 2.13 eV, as in HSE06. The band gap in HSE06 is 2.07 eV, and without phonons nothing is absorbed between the two.", "The transition across r²SCAN+U's least direct gap is weak: its Kane energy 2|p|²/m is 0.02 eV, as a mean over polarisations. No transition at that point up to 3.0 eV higher has a mean Kane energy of 1 eV. But absorption is strong just above that gap, so the transition across the least direct gap doesn't describe the edge.", "Up to 9 eV, the mean ε₂, smoothed, has peaks of 5.2 at 2.7 eV and 6.9 at 4.9 eV.", "The mean index rises by 0.6179 from 656 to 486 nm, for an Abbe number of 3.3, which doesn't count, since the crystal absorbs at or near those wavelengths.", "Sunlight (AM1.5G) offers 13.0 mA/cm² above the band gap of 2.07 eV, of which a film 500 nm thick on a mirror, with no reflection at its front, absorbs 11.6 by direct transitions. With only the radiative loss of a perfect absorber with that gap, a film's efficiency would be 18.9%. That is as uncertain as the absorption near the edge.", "The shift exceeds the gap that it corrects, so the strength of the absorption near the edge is uncertain. Where that absorption is strong, the index is uncertain too, even at long wavelengths. In a magnet one shift for all transitions is crude, and those within an ion's own shell, which colour many such crystals, are missing. Its magnetic order, with its orbitals, has less symmetry than the given structure, and so adds to any difference between polarisations. Domains, or warmth, would average that part out.", "The remaining notes are on the crystal's structure and ground state.", "Another structure of this formula, one from Alexandria in space group P-1, lies 6 meV per atom below the crystal.", "In its magnetic order, a distortion shifts atoms by up to 0.01 Å, which is averaged out in the structure that is given."]}, "run_times": {"this_property": ["HSE06 single point with band energies (24 atoms, 36 k-points, bands at 8 k-points, spin-polarised): 2.6 min on 16 vCPUs (AMD EPYC).", "r²SCAN+U single point with independent-particle optics, 2 runs (24 atoms, 150 k-points, spin-polarised): 2.0 min (1 k-point for the optics, 70 empty bands) and 50 min (104 empty bands) on 16 vCPUs (AMD EPYC).", "Together these used 15 vCPU-hours."]}}